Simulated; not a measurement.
{"formula": "KB3O5", "space_group": "P2_1/c", "property": "relaxed structure and ground state", "method": {"name": "SCAN", "program": "VASP 6.6.1", "in_general": "The crystal is relaxed with density functional theory in VASP, a plane-wave PAW code, using SCAN, a meta-GGA functional, with spin. DFT starts from a learned potential's guess (PET-MAD or PET-OMat) where that lies near the starting structure, and from the starting structure too where the guess goes far. A few collinear magnetic orders are tried wherever a moment survives, and the relaxation keeps the starting symmetry unless such an order lowers it. All this is at 0 K, for perfectly ordered crystals, without zero-point energy, spin–orbit coupling, a Hubbard U or long-range dispersion forces. VASP gives the energies, forces and stresses, and our own optimiser moves the atoms and the cell, with the stress corrected for the finite cutoff."}, "structure": {"cell": {"a": 9.246, "b": 6.625, "c": 20.996, "beta": 94.57}, "sites": [["K", "4e", 0.0676, 0.0573, 0.2633], ["K", "4e", 0.2296, 0.6947, 0.5377], ["K", "4e", 0.401, 0.6938, 0.3825], ["B", "4e", 0.0168, 0.207, 0.1116], ["B", "4e", 0.1058, 0.1372, 0.901], ["B", "4e", 0.1493, 0.0082, 0.4216], ["B", "4e", 0.2019, 0.0691, 0.6673], ["B", "4e", 0.2593, 0.2375, 0.5714], ["B", "4e", 0.3343, 0.2452, 0.9642], ["B", "4e", 0.3529, 0.7108, 0.2164], ["B", "4e", 0.415, 0.0253, 0.2791], ["B", "4e", 0.4874, 0.2235, 0.3722], ["O", "4e", 0.0174, -0.0003, 0.8699], ["O", "4e", 0.0619, 0.1609, 0.3942], ["O", "4e", 0.0815, 0.1881, 0.6689], ["O", "4e", 0.1147, 0.6891, 0.9136], ["O", "4e", 0.1206, 0.1962, 0.0621], ["O", "4e", 0.2209, 0.9151, 0.709], ["O", "4e", 0.2314, 0.0916, 0.9352], ["O", "4e", 0.2736, 0.0501, 0.4574], ["O", "4e", 0.3015, 0.1126, 0.6228], ["O", "4e", 0.3205, 0.8784, 0.2581], ["O", "4e", 0.3634, 0.2075, 0.0326], ["O", "4e", 0.3826, 0.1095, 0.3373], ["O", "4e", 0.3917, 0.7148, 0.6545], ["O", "4e", 0.4693, 0.2232, 0.9334], ["O", "4e", 0.4685, 0.5867, 0.2499]], "relaxed_in": "SCAN", "starting_structure": "one from the Crystallography Open Database (Filatov et al., 2004), in which we moved two misplaced O atoms to complete its borate groups", "before_relaxation": {"space_group": "P2_1/c", "cell": {"a": 9.319, "b": 6.648, "c": 21.094, "beta": 94.38}, "sites": [["K", "4e", 0.0681, 0.0364, 0.2601], ["K", "4e", 0.2305, 0.6987, 0.5378], ["K", "4e", 0.4034, 0.6857, 0.3836], ["B", "4e", 0.0176, 0.2026, 0.112], ["B", "4e", 0.106, 0.1423, 0.9003], ["B", "4e", 0.1471, 0.0038, 0.4208], ["B", "4e", 0.2006, 0.0729, 0.6672], ["B", "4e", 0.255, 0.2394, 0.5708], ["B", "4e", 0.3315, 0.2496, 0.9634], ["B", "4e", 0.3526, 0.7031, 0.2159], ["B", "4e", 0.4161, 0.0157, 0.279], ["B", "4e", 0.4854, 0.2147, 0.3722], ["O", "4e", 0.0178, 0.0047, 0.8698], ["O", "4e", 0.0616, 0.157, 0.3927], ["O", "4e", 0.0824, 0.194, 0.6693], ["O", "4e", 0.1127, 0.6931, 0.9129], ["O", "4e", 0.1206, 0.1919, 0.0627], ["O", "4e", 0.2214, 0.916, 0.7075], ["O", "4e", 0.2298, 0.0962, 0.9343], ["O", "4e", 0.2695, 0.0461, 0.4576], ["O", "4e", 0.2992, 0.1155, 0.6224], ["O", "4e", 0.3292, 0.8743, 0.2507], ["O", "4e", 0.36, 0.2093, 0.0316], ["O", "4e", 0.3835, 0.098, 0.3376], ["O", "4e", 0.3934, 0.7232, 0.6542], ["O", "4e", 0.4656, 0.2299, 0.9328], ["O", "4e", 0.4668, 0.5771, 0.2489]]}}, "values": {"volume_Å3_per_atom": 11.87, "density_g_per_cm3": 2.35, "formation_energy_eV_per_atom": -2.615, "band_gap_eV": 5.86, "least_direct_gap_eV": 5.86, "magnetic_order": "none"}, "notes_on_the_results": {"notes": ["Relaxed KB₃O₅: space group P2_1/c, 108 atoms in the primitive cell, 11.87 Å³ per atom, 2.35 g/cm³", "Neighbours: K1 has 7 O at 2.61 to 3.21 Å [1 more O at 3.55 Å]. K2 and K3 have 10 O at 2.70 to 3.44 Å [1 more O at 3.71 to 3.76 Å]. B1, B6 and B7 have 4 O at 1.46 to 1.49 Å. B2, B3, B4, B5, B8 and B9 have 3 O at 1.34 to 1.40 Å. O1, O2 and O13 have 2 B at 1.35 to 1.47 Å (120 to 129° apart) and 2 K (1 at 2.77 to 2.87 and 1 at 3.29 to 3.44 Å). O3, O4, O7 and O10 have 2 B at 1.35 to 1.49 Å (122 to 133° apart) and 2 K at 2.61 to 2.93 Å. O5, O6 and O15 have 2 B at 1.34 to 1.48 Å (122 to 124° apart) and 1 K at 2.78 to 2.99 Å. O8, O9, O12 and O14 have 2 B at 1.35 to 1.47 Å (119 to 125° apart) and 2 K at 2.81 to 3.33 Å. O11 has 2 B at 1.36 and 1.46 Å (117° apart) and 2 K at 2.70 and 2.94 Å. The shortest K–B distance is 3.10 Å and K–K 3.57 Å.", "DFT ends in this structure both from the starting structure and from a learned potential's guess.", "Formation energy: −2.615 eV per atom, from bcc K (space group Im-3m), α-rhombohedral B (space group R-3m) and O₂ molecules.", "Magnetism: no moments survive from a start with parallel spins.", "Band gap (SCAN): 5.86 eV, direct, at Γ."]}, "run_times": {"this_calculation": ["The learned potential PET-MAD, first guess at the structure, which DFT may not use (108 atoms): 45 s on 4 vCPUs (AMD EPYC).", "VASP, SCAN single point, 3 runs (108 atoms): from 41 min (6 k-points, spin-polarised, light settings) to 45 min (18 k-points) on 16 vCPUs (AMD EPYC), summing to 2.2 h.", "The learned potential PET-OMat, finite-difference Hessian to precondition DFT's relaxation, 3 runs (108 atoms): 63 s to 1.8 min each on 4 vCPUs (AMD EPYC), summing to 4.2 min.", "VASP, SCAN relaxation, 2 runs (108 atoms): 2.0 h (4 k-points, 15 steps) and 6.0 h (6 k-points, 25 steps) on 16 vCPUs (AMD EPYC).", "VASP, SCAN relaxation, unconverged (108 atoms, 4 k-points, 26 steps): 3.3 h on 16 vCPUs (AMD EPYC).", "VASP, SCAN single point with band energies (108 atoms, 8 k-points, bands at 59 k-points): 5.1 h on 16 vCPUs (AMD EPYC).", "Together these used 297 vCPU-hours."]}}